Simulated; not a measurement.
{"formula": "CaSO4", "space_group": "P6_222", "property": "band gap", "method": {"name": "HSE06, without phonons or spin–orbit coupling, but for the values that name the coupling", "program": "dft"}, "notes": ["The remaining notes are on the crystal's structure and ground state.", "A real form can lie above another if it is made at high pressure or temperature. DFT can also misrank two forms, as r²SCAN puts rutile above anatase, and hcp Co above bcc."], "structure": {"cell": {"a": 6.987, "c": 6.28}, "sites": [["Ca", "3c", 0.5, 0, 0], ["S", "3d", 0.5, 0, 0.5], ["O", "12k", 0.1363, 0.4472, 0.3082]], "relaxed_in": "r²SCAN", "starting_structure": "a measured one from the Crystallography Open Database"}, "values": {"band_gap_eV": 7.6, "gap_type": "direct", "valence_top_at": "Γ", "conduction_bottom_at": "Γ", "least_direct_gap_eV": 7.6, "band_gap_with_spin_orbit_eV": 7.6}, "ground_state": {"method": "r²SCAN", "program": "dft", "energy_above_hull_meV_per_atom": 13, "band_gap_eV": 6.54, "magnetic_order": "none"}, "notes_on_the_results": {"notes": ["Spin–orbit coupling doesn't change the gap in r²SCAN on this structure, and so is taken not to change HSE06's.", "The remaining notes are on the crystal's structure and ground state.", "The crystal lies 13 meV per atom above another structure of this formula, a measured one (COD 9017811) in space group Cmcm."], "on_the_method": {"known_error": "In our tests on 19 crystals other than halides to which it gave over 6 eV, HSE06 missed the measured gap, mostly an edge of absorption, by 0.65 eV on average, and was usually too narrow."}}, "run_times": {"this_property": ["HSE06 single point with band energies (18 atoms, 3×3×3 k-mesh, bands at 5 k-points): 25 s on 16 vCPUs (AMD EPYC).", "r²SCAN+SOC single point with band energies (18 atoms, 4×4×4 k-mesh, with a search for the band edges over many further k-points): 38 s on 16 vCPUs (AMD EPYC).", "Together these used 17 vCPU-minutes.", "Of these, the runs added for a study of the band edges with spin–orbit coupling (methods run: r²SCAN+SOC) used 10 vCPU-minutes.", "A calculation may also rest on runs that weren't added for it."]}}